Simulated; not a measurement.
{"formula": "YOAt", "space_group": "P4/nmm", "property": "spin–orbit splittings at the band edges", "method": {"name": "r²SCAN with spin–orbit coupling", "program": "dft", "known_error": "In our tests on 11 semiconductors with no atom heavier than tellurium, r²SCAN's split-off energies were typically 5% under the measured ones (in Carrier and Wei, arXiv:cond-mat/0403409), while its gaps are usually too narrow, and its spin splittings have had only one test against measurement (Sakano et al., arXiv:1205.3005)."}, "notes": ["The bands, and so the gap, were made self-consistent with spin–orbit coupling, with no atom moved.", "The crystal has an inversion, which with time reversal keeps every level twofold, so no band's spins are split.", "Coordinates of k are in the reciprocal axes of the conventional cell.", "The remaining notes are on the crystal's structure and ground state.", "Nearly all the compounds of At from which the hull is built are copies of like elements' compounds, so a missing competing phase is likelier than usual.", "Spin–orbit coupling, left out unless a result names it, is strong in At. In our r²SCAN tests it raised four astatides' formation energies by 0.2 eV per At atom, lowered KAtF₄'s by as much, and narrowed the astatides' gaps by up to 0.9 eV.", "The gap in r²SCAN+rVV10 is typically 20 to 30% too narrow, by our tests.", "With spin–orbit coupling a gap in r²SCAN+rVV10 is usually too narrow, so it needn't be nearer the real one than the gap without."], "values": {"r²SCAN_gap_without_the_coupling_eV": 3.17, "r²SCAN_gap_with_the_coupling_eV": 2.48, "valence_top_at": "Γ", "conduction_bottom_at": "near k = (0.45, 0.44, 0)", "valence_spin_splitting_meV": 0, "valence_spin_splitting_coefficient_α_eV_Å": 0, "conduction_spin_splitting_meV": 0, "conduction_spin_splitting_coefficient_α_eV_Å": 0}, "structure": {"origin_choice": 2, "cell": {"a": 3.963, "c": 9.478}, "sites": [["Y", "2c", 0.25, 0.25, 0.1122], ["O", "2a", 0.75, 0.25, 0], ["At", "2c", 0.25, 0.25, 0.6761]], "relaxed_in": "r²SCAN+rVV10", "starting_structure": "a guess, made by putting other elements into another crystal's structure, with its cell estimated from like compounds, by learned potentials and a fit to DFT's volumes"}, "ground_state": {"method": "r²SCAN+rVV10", "program": "dft", "energy_above_hull_meV_per_atom": 0, "magnetic_order": "none"}, "notes_on_the_results": {"notes": ["Without the coupling, neither edge is a threefold level that lies clear of the other bands, so no split-off energy is given."]}, "run_times": {"this_property": ["r²SCAN single point, 2 runs (6 atoms): 5 s (64 k-points) and 9 s (256 k-points) on 4 vCPUs (Intel Xeon).", "r²SCAN single point with band energies, 2 runs (6 atoms, 64 k-points): 6 s (bands at 13 k-points) and 11 s (bands at 63 k-points) on 4 vCPUs (Intel Xeon).", "r²SCAN+SOC single point with band energies (6 atoms, 64 k-points, with a search for the band edges over many further k-points): 69 s on 16 vCPUs (Intel Xeon).", "Together these used 20 vCPU-minutes."]}}